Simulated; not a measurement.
{"title": "Selective deposition: a molecule's loss from a full layer of aniline on amorphous HfO₂ with 6.7 OH per nm², by H₂O [water]", "notation": "A star marks what is bound to the surface. Where an atom or a bond is called the face's, it may be the layer's.", "scope": "Only a few sorts of loss were searched, and “the by-product” is whatever leaves the layer. No other isomer of what leaves was searched.", "series": [{"series": "Selective deposition: a molecule's loss from a layer of aniline on each surface, by H₂O [water]", "what_changes": "the surface"}, {"series": "Selective deposition: a molecule's loss from a layer of each inhibitor on amorphous HfO₂ with 6.7 OH per nm², by H₂O [water]", "what_changes": "the inhibitor"}, {"series": "Selective deposition: a molecule's loss from a layer of aniline on amorphous HfO₂ with 6.7 OH per nm², by each co-reactant", "what_changes": "the co-reactant"}], "method": {"slab": "The slab was cut from a glass that the learned potential PET-MAD-S 1.6 quenched from the melt, and that r²SCAN+rVV10 relaxed to zero stress. Its lower part is held, and carries three split water molecules. That potential placed the water, and annealed the slab, and r²SCAN+rVV10 then chose among several forms. It carries a layer of C₆H₆N from aniline, held by N–Hf bonds, in place of some of the face's OH (aniline + OH* → C₆H₆N* + H₂O), with 5 in the cell, or 4.2 per nm². Learned potentials proposed that packing, and it's full by our own criterion. For each sort of loss up to three molecules were tried, from the half that the potential finds better held (or the nearest pairs, for a disulfide), and the easiest is given. A weaker one may go sooner, and the last ones later. For this record DFT relaxed all but the 49 held atoms of the slab's 160 (Hf₂₈C₃₀H₃₉N₅O₅₈), in a periodic cell of 11.05 by 10.82 Å at 92° (1.19 nm²) that is 32.5 Å high.", "dft": "Plane-wave PAW DFT, with a cutoff of 540 eV (around which the plane waves fade out), the Γ point alone, Gaussian smearing of 0.01 eV and a dipole correction. Each gas is one molecule in a box, at the same cutoff. Structures were converged on r²SCAN+rVV10's own forces, to 0.03 eV/Å unless a doubt says otherwise, by our optimiser, in which a learned potential only chooses the next point. Each energy is then a single point with a search for lower electronic states, magnetic ones included. The values in HSE06-D3(BJ), optB88-vdW, rev-vdW-DF2 and ωB97M-V are such single points on r²SCAN+rVV10's structures, and not those methods' own minima or saddles.", "search_for_poses": "The bound state is the lowest unreacted one that the searches for reactions met, so only places near the reacting sites were tried.", "search_for_reactions": "The sorts of reaction were chosen by rule, from the molecule's groups and the face's sites. Each was searched with the potential PET-MAD (PET-MAD-S 1.6, learned from r²SCAN without spin), with D3(BJ) added, from many docked starts at a few sites of each kind, by climbing from half-made bonds and by driving them. DFT followed the likeliest paths of the likeliest sorts, going by their tops and by how firmly their products are held. A product is its own path's, and a lower one may lie at another site. A saddle has a negative curvature in DFT, and was followed down on both sides. No barrier was searched for between the gas, the bound state and a path's own start. A lower path, or another reaction altogether, may exist.", "warnings": "The optimiser's points go through the program's interface for dynamics, which can warn of a trajectory's energy whenever the search jumps to an unrelated structure. A real change of electronic state at a given structure shows against its single point, and is then listed as a doubt.", "states": "All of these are r²SCAN+rVV10's, unless a key names another method. An atom's number is its place in the cell, and a bonded neighbour is any atom within about 1.3 times the sum of the covalent radii, which at a saddle can be a mere contact. Energies count from the surface before the step, with any arriving gas far away. An imaginary wavenumber is from DFT's curvature along a direction that the optimiser's model gave, so its size is a lower limit. A slab's gap and edges are those of the whole thin slab at its k-points, surface states and underside included, so they aren't the material's own. Where a molecule has no bound empty level, its LUMO is a state of its box. The dipole is the whole cell's, and is positive where its positive end is on top. Lists of vibrations hold the other atoms still, and so can give a smaller imaginary one. Positions are those of the molecule and the atoms that hold it, with the vacuum along +z."}, "known_errors": ["This method's transition states missed our check against measurements: r²SCAN+rVV10 put 18 of 19, mostly of small molecules on silicon and metals, lower against the gas than experiments do, and was off by 0.38 eV on average (76% of their mean size, or 3.7 decades in a rate at 250 °C), and rev-vdW-DF2 by 0.30 eV (59%). A second check judged r²SCAN+rVV10's mean errors by pass marks that we fixed beforehand. Its measurements are mostly of small molecules, and its desorptions mostly of weakly bound ones, near 200 K. The 55 free-energy barriers to desorption from metals were 22% off, mostly too high, which passes, but is no better than guessing one value for all (rev-vdW-DF2 was 30% off, mostly too low, and misses). Without Au and Ag r²SCAN+rVV10's error is 32%, which would miss. The 31 on bare oxides and graphite were 18% off, which passes (rev-vdW-DF2 was 29% off, and misses). The 20 prefactors of desorption were 1.5 decades off, mostly too high, which only just passes, but is no better than guessing one value for all. The 16 free-energy barriers to a first reaction on metals were 26% off, mostly too low, which misses (rev-vdW-DF2 was 26% off, mostly too low, and misses). The 14 free-energy barriers to a layer's decomposition on metals were 51% off, mostly too high, which misses, and is no better than guessing one value for all (rev-vdW-DF2 was 50% off, and misses). The worst was four times too high, in a perfect layer that left its fragments no free site, and 3 more layers gave no value. The 10 chances that a precursor reacts at a collision were 4.2 decades off, too high in 8, which misses, and is no better than guessing one value for all (rev-vdW-DF2 was 4.0 decades off, too high in 8, and misses). About half of those references are our estimates from the dose that saturates a face, whereas the calculation is for its best site. The 12 chances that H₂ or CH₄ reacts at a collision with a metal were 1.6 decades off, too high in 12, which passes (rev-vdW-DF2 was 1.0 decades off, too high in 10, and passes). The 43 full layers' densities were 27% off, which misses. On metals the outcome was right for 42 of 43 molecules that react on heating, and 18 of 27 that leave whole, which misses. Another 5 of its slowest cases hadn't ended. No rate was checked for a precursor of Mo, Ru or Hf, on a native oxide, or for any precursor on a layer.", "Outside the rates, energies are electronic ones, extrapolated to no smearing, with no zero-point, thermal or entropy terms and no spin–orbit coupling. They hold for this slab and coverage, and the slab's size wasn't varied for this case.", "The layer is one small, perfect patch, and its neighbours' rearranging adds noise to every energy. A molecule beside a gap, a step or an earlier loss may go much sooner. One that has made further bonds to the face or to its neighbours, which this layer leaves out, may go much later.", "These are calculated steps on ideal slabs, and no forecast of whether or where a film grows, even where the methods agree. A rule that we built on such steps called 22 of 50 published cases of selective deposition rightly (44%), where always saying “no selectivity” gets 25."], "doubts": ["This is one patch of 1.2 nm² of one glass, whose sites differ from each other and from other patches'.", "Some of these results are doubtful; see the notes after them."], "binding": {"value": {"quantity": "adsorption energy, which is negative where it binds. With its sign turned it's the barrier to desorption, if none lies in the way of adsorption", "eV": {"r²SCAN+rVV10": -1.05, "HSE06-D3(BJ)": -0.92, "optB88-vdW": -0.95, "rev-vdW-DF2": -0.88, "ωB97M-V": -1.01}, "agreement": "The slab's 5 methods with dispersion agree on the sign, and span 0.17 eV, or 16% of r²SCAN+rVV10's value."}, "held_by": "1 bond between its O and the face's Hf", "shortest_distances_Å": {"its O to the face's Hf": 2.32}, "states": {"the surface alone": {"bonded_neighbours_Å": {"Hf72": "O59 1.96, O63 2.05, O76 2.07, O75 2.07, O66 2.26, O67 2.26"}, "bader_charges_e": {"Hf72": 2.69}, "gap_eV": {"r²SCAN+rVV10": 2.84, "HSE06-D3(BJ)": 3.63}, "band_edges_from_the_vacuum_eV": {"r²SCAN+rVV10": {"highest_filled": -4.64, "lowest_empty": -1.8}, "HSE06-D3(BJ)": {"highest_filled": -5.01, "lowest_empty": -1.38}}, "dipole_e_Å": 0.19}, "the free molecule": {"bonded_neighbours_Å": {"O161": "H162 0.96, H163 0.96", "H163": "O161 0.96"}, "bader_charges_e": {"O161": -1.13, "H163": 0.57}, "homo_lumo_gap_eV": {"r²SCAN+rVV10": 7.22, "HSE06-D3(BJ)": 7.97}}, "the bound molecule": {"bonded_neighbours_Å": {"Hf72": "O59 2.01, O63 2.06, O75 2.08, O76 2.12, O66 2.26, O67 2.31, O161 2.32", "O161": "H162 0.97, H163 0.97, Hf72 2.32", "H163": "O161 0.97"}, "bader_charges_e": {"Hf72": 2.73, "O161": -1.24, "H163": 0.61, "sum over the atoms from the gas": -0.01}, "gap_eV": {"r²SCAN+rVV10": 2.82, "HSE06-D3(BJ)": 3.57}, "dipole_e_Å": 0.38}}, "vibrations": {"method": "r²SCAN+rVV10, harmonic, with imaginary wavenumbers written as negative", "moving_atoms": "H2O", "zero_point_energy_less_the_reactants_eV": 0.1, "wavenumbers_per_cm": [3639, 3568, 1572, 642, 517, 342, 287, 201, 148]}, "positions_Å": "O59 6.68 10.47 13.56; O63 8.54 12.55 14.25; O66 6.24 12.77 15.07; O67 7.94 8.74 14.88; Hf72 7.62 11.00 15.25; O75 9.64 10.51 15.31; O76 6.02 10.78 16.62; O161 8.51 11.80 17.24; H162 7.99 12.39 17.81; H163 8.90 11.11 17.82"}, "reactions": [{"sort": "the group's replacement by the co-reactant", "equation": "C₆H₆N* + H₂O → aniline + OH*", "reacting_bonds": {"where_the_path's_search_began": "at a Hf atom bonded to two N and four O, for the third molecule that was tried", "bonds_to_form": ["H162–N109", "O161–Hf73"], "bonds_to_break": ["O161–H162"], "bonds_free_to_break_or_stay": ["N109–Hf64", "N109–Hf73"]}, "outcome": "One saddle was found on the path.", "doubts": ["Some of these results are doubtful; see the notes after them."], "values": [{"quantity": "barrier, from the bound molecule to the highest saddle", "eV": {"r²SCAN+rVV10": 0.67, "HSE06-D3(BJ)": 0.7, "optB88-vdW": 0.61, "rev-vdW-DF2": 0.61, "ωB97M-V": 0.73}, "agreement": "The slab's 5 methods with dispersion span 0.12 eV, or 18% of r²SCAN+rVV10's value."}, {"quantity": "energy of the highest saddle, from the reactants apart", "eV": {"r²SCAN+rVV10": -0.38, "HSE06-D3(BJ)": -0.22, "optB88-vdW": -0.34, "rev-vdW-DF2": -0.27, "ωB97M-V": -0.27}, "agreement": "The slab's 5 methods with dispersion agree on the sign, and span 0.16 eV, or 42% of r²SCAN+rVV10's value."}, {"quantity": "reaction energy with all the products on the surface, from the reactants apart"}, {"quantity": "reaction energy with the by-product in the gas, from the reactants apart", "eV": {"r²SCAN+rVV10": -0.2, "HSE06-D3(BJ)": 0.04, "optB88-vdW": -0.03, "rev-vdW-DF2": -0.23, "ωB97M-V": -0.04}, "agreement": "The slab's 5 methods with dispersion disagree on the sign, and span 0.27 eV, or 135% of r²SCAN+rVV10's value."}, {"quantity": "desorption energy of the by-product, which includes the surface's relaxation afterwards, with no barrier searched for", "eV": {"r²SCAN+rVV10": 0.48, "HSE06-D3(BJ)": 0.55, "optB88-vdW": 0.64, "rev-vdW-DF2": 0.37, "ωB97M-V": 0.55}, "agreement": "The slab's 5 methods with dispersion agree on the sign, and span 0.27 eV, or 56% of r²SCAN+rVV10's value."}], "states": [{"state": "the path's start", "is": "a minimum", "energy_eV": -0.63, "lengths_Å": {"H162–N109": 1.06, "O161–Hf73": 3.49, "O161–H162": 1.59, "N109–Hf64": 3.82, "N109–Hf73": 2.48}, "other_bonds_since_the_reactants": "Hf64–O161 formed"}, {"state": "the saddle", "is": "a saddle", "energy_eV": -0.38, "lengths_Å": {"H162–N109": 1.03, "O161–Hf73": 2.76, "O161–H162": 1.67, "N109–Hf64": 4.49, "N109–Hf73": 2.92}, "angles_deg": {"O161–H162–N109": 151, "Hf64–N109–H162": 32, "Hf73–N109–H162": 77, "H162–O161–Hf73": 77, "N109–Hf73–O161": 55}, "imaginary_wavenumber_per_cm": 79, "bonded_neighbours_Å": {"Hf64": "O57 2.09, O58 2.10, O161 2.12, O68 2.16, O46 2.23, O74 2.24, O81 2.27", "Hf73": "O66 1.93, O51 2.01, O58 2.03, O76 2.24, N135 2.28", "N109": "H116 1.01, H162 1.03, C110 1.40", "O161": "H163 0.97, Hf64 2.12", "H162": "N109 1.03"}, "bader_charges_e": {"Hf64": 2.73, "Hf73": 2.67, "N109": -1.25, "O161": -1.26, "H162": 0.49}, "gap_eV": {"r²SCAN+rVV10": 2.96, "HSE06-D3(BJ)": 3.76}, "dipole_e_Å": 0.26}, {"state": "the path's end", "is": "a minimum", "energy_eV": -0.67, "lengths_Å": {"H162–N109": 1.01, "O161–Hf73": 2.26, "O161–H162": 1.99, "N109–Hf64": 5.17, "N109–Hf73": 3.81}, "bonded_neighbours_Å": {"Hf64": "O57 2.07, O58 2.09, O68 2.18, O81 2.20, O74 2.21, O46 2.25, O161 2.28", "Hf73": "O66 1.95, O51 2.00, O58 2.03, O76 2.24, O161 2.26, N135 2.26", "N109": "H116 1.01, H162 1.01, C110 1.38", "O161": "H163 0.97, Hf73 2.26, Hf64 2.28", "H162": "N109 1.01"}, "bader_charges_e": {"Hf64": 2.73, "Hf73": 2.69, "N109": -1.21, "O161": -1.27, "H162": 0.43}, "gap_eV": {"r²SCAN+rVV10": 2.97, "HSE06-D3(BJ)": 3.77}, "dipole_e_Å": 0.27, "other_bonds_since_the_reactants": "Hf64–O161 formed"}, {"state": "the surface after the step", "is": "a minimum", "lengths_Å": {"O161–Hf73": 2.21}, "bonded_neighbours_Å": {"Hf64": "O57 2.08, O58 2.08, O68 2.18, O81 2.20, O161 2.20, O74 2.23, O46 2.29", "Hf73": "O66 1.98, O51 2.01, O58 2.02, O76 2.19, O161 2.21, N135 2.23", "O161": "H163 0.96, Hf64 2.20, Hf73 2.21"}, "bader_charges_e": {"Hf64": 2.74, "Hf73": 2.71, "O161": -1.3}, "gap_eV": {"r²SCAN+rVV10": 2.79, "HSE06-D3(BJ)": 3.59}, "band_edges_from_the_vacuum_eV": {"r²SCAN+rVV10": {"highest_filled": -4.67, "lowest_empty": -1.89}, "HSE06-D3(BJ)": {"highest_filled": -5.06, "lowest_empty": -1.47}}, "dipole_e_Å": 0.11, "other_bonds_since_the_reactants": "O51–Hf55 and Hf64–O161 formed, and Hf24–O51 parted"}, {"state": "the leaving gas", "is": "a molecule of C₆H₇N", "lengths_Å": {"H162–N109": 1.01}, "bonded_neighbours_Å": {"N109": "H162 1.01, H116 1.01, C110 1.39", "H162": "N109 1.01"}, "bader_charges_e": {"N109": -1.15, "H162": 0.39}, "homo_lumo_gap_eV": {"r²SCAN+rVV10": 4.29, "HSE06-D3(BJ)": 5.05}}], "vibrations_at_its_top": {"method": "r²SCAN+rVV10, harmonic, with imaginary wavenumbers written as negative", "moving_atoms": "C6H8NO", "zero_point_energy_less_the_reactants_eV": 0.12, "wavenumbers_per_cm": [3737, 3528, 3186, 3178, 3166, 3152, 3130, 3128, 1667, 1638, 1621, 1528, 1498, 1384, 1369, 1297, 1204, 1183, 1181, 1094, 1051, 1016, 1011, 987, 917, 885, 859, 822, 797, 771, 723, 635, 623, 618, 548, 528, 486, 427, 410, 283, 253, 218, 153, 121, 80, 66, 54, -59]}, "positions_Å": {"the saddle": "O46 2.80 10.17 12.55; O51 3.59 13.68 14.85; O57 0.43 9.93 13.71; O58 4.11 11.02 14.52; Hf64 2.25 10.06 14.71; O66 6.19 12.76 15.02; O68 2.99 8.09 14.24; Hf73 4.57 12.35 15.99; O74 1.30 12.04 15.16; O76 6.15 10.92 16.69; O81 0.89 8.62 15.81; N109 3.82 11.48 18.67; C110 2.80 11.96 19.50; C111 1.49 12.01 19.01; C112 0.48 12.55 19.79; C113 0.74 13.03 21.07; C114 2.04 12.97 21.56; C115 3.06 12.44 20.78; H116 4.69 11.28 19.16; H117 1.27 11.61 18.02; H118 -0.53 12.59 19.40; H119 -0.05 13.44 21.67; H120 2.26 13.34 22.55; H121 4.07 12.38 21.18; N135 5.04 13.90 17.59; O161 3.24 10.01 16.58; H162 3.52 10.69 18.08; H163 4.12 9.64 16.40", "the surface after the step": "O46 2.79 10.17 12.54; O51 3.58 13.71 15.31; O57 0.44 9.91 13.72; O58 4.10 10.95 14.53; Hf64 2.23 10.07 14.76; O66 6.18 12.69 15.01; O68 3.01 8.11 14.25; Hf73 4.60 12.15 16.07; O74 1.25 12.05 15.07; O76 6.25 10.88 16.75; O81 0.96 8.63 15.83; N135 4.74 13.51 17.84; O161 3.10 10.65 16.70; H163 2.55 10.59 17.48"}, "notes_on_the_results": {"doubts": ["The path's start lies 0.42 eV above the adsorbed complex. No path up to it was converged, so a higher saddle may lie there.", "At the path's start O161–H162 parted already. No saddle was located for that, and one may lie higher."]}}], "rates": {"about": "Rates are by transition-state theory, from each named method's energies on r²SCAN+rVV10's structures, with a value for each temperature. The spread is the range of the methods' logarithms. rev-vdW-DF2 and optB88-vdW are close kin, so their agreement shows little. Gases are ideal, with their translation, rigid rotation, symmetry number and spin. Calculated vibrations are r²SCAN+rVV10's harmonic ones, of the whole molecule and of the surface's light atoms that it engages. A small imaginary one counts as real, and any under 50 cm⁻¹ is raised to that. Every site is taken to cover 0.2 nm², to match the calculated one, to ignore its neighbours and to trap each molecule that strikes it while it's empty. Desorption follows from that by detailed balance. “At once” marks a constant over kT/h, about 10¹³ s⁻¹, where this theory fails and no spread is given. A reaction's rate is how fast an unreacted site is converted for good, if that were its only reaction. A layer's group that leaves as a molecule counts as lost only once it's in the gas. The rate includes the wait for a molecule, so it can't exceed the collisions, and methods that all reach that limit may still differ on the barrier. Tunnelling, other conformers and a weakly bound molecule's free gliding are left out, so the spread isn't the whole error. These are single steps on an ideal face, and not rates of growth.", "celsius": [150, 250, 350, 450], "gas_pressure_Pa": 10, "log10_collisions_with_a_site_per_second": [4.8, 4.7, 4.7, 4.7], "the_whole_molecule": {"vibrations": "calculated", "entropy_of_adsorption_J_per_mol_K_at_250_C_and_1_bar": -148, "desorption": {"log10_prefactor_per_second_at_250_C": 16.2, "arrhenius_activation_energy_eV_at_250_C": {"r²SCAN+rVV10": 0.95, "rev-vdW-DF2": 0.77, "optB88-vdW": 0.84, "HSE06-D3(BJ)": 0.82, "ωB97M-V": 0.9}, "log10_rate_constant_per_second": {"r²SCAN+rVV10": [4.9, 7.1, 8.6, 9.6], "rev-vdW-DF2": [7.0, 8.8, 10.0, 10.8], "optB88-vdW": [6.2, 8.1, 9.4, 10.3], "HSE06-D3(BJ)": [6.5, 8.4, 9.6, 10.5], "ωB97M-V": [5.5, 7.5, 8.9, 9.9], "spread": [2.1, 1.7, 1.4, 1.2]}}, "log10_share_of_sites_taken_if_it_did_not_react": {"r²SCAN+rVV10": [-0.4, -2.4, -3.9, -4.9], "rev-vdW-DF2": [-2.2, -4.0, -5.3, -6.1], "optB88-vdW": [-1.4, -3.4, -4.7, -5.7], "HSE06-D3(BJ)": [-1.7, -3.7, -4.9, -5.9], "ωB97M-V": [-0.8, -2.8, -4.2, -5.2], "spread": [1.8, 1.6, 1.4, 1.2]}}, "reactions": [{"equation": "C₆H₆N* + H₂O → aniline + OH*", "vibrations": "calculated", "over_its_transition_state_from_the_bound_molecule": {"log10_prefactor_per_second_at_250_C": 12.4, "arrhenius_activation_energy_eV_at_250_C": {"r²SCAN+rVV10": 0.68, "rev-vdW-DF2": 0.62, "optB88-vdW": 0.62, "HSE06-D3(BJ)": 0.72, "ωB97M-V": 0.75}, "log10_rate_constant_per_second": {"r²SCAN+rVV10": [4.3, 5.9, 6.9, 7.7], "rev-vdW-DF2": [5.0, 6.4, 7.4, 8.1], "optB88-vdW": [5.0, 6.4, 7.4, 8.1], "HSE06-D3(BJ)": [3.9, 5.5, 6.6, 7.4], "ωB97M-V": [3.5, 5.2, 6.4, 7.2], "spread": [1.5, 1.2, 1.0, 0.9]}}, "log10_reverse_rate_constant_per_second": {"r²SCAN+rVV10": [8.1, 8.8, 9.2, 9.5], "rev-vdW-DF2": [7.7, 8.4, 8.9, 9.3], "optB88-vdW": [7.7, 8.5, 9.0, 9.3], "HSE06-D3(BJ)": [8.1, 8.8, 9.2, 9.6], "ωB97M-V": [7.9, 8.6, 9.1, 9.4], "spread": [0.4, 0.4, 0.3, 0.3]}, "desorption_of_its_by_product": {"log10_rate_constant_per_second": {"r²SCAN+rVV10": [12.9, "at once", "at once", "at once"], "rev-vdW-DF2": ["at once", "at once", "at once", "at once"], "optB88-vdW": [10.9, 12.2, 13.0, "at once"], "HSE06-D3(BJ)": [12.0, "at once", "at once", "at once"], "ωB97M-V": [12.0, 13.0, "at once", "at once"]}}, "log10_chance_that_a_colliding_molecule_reacts_before_it_leaves": {"r²SCAN+rVV10": [-0.7, -1.3, -1.7, -1.9], "rev-vdW-DF2": [-2.0, -2.3, -2.6, -2.7], "optB88-vdW": [-1.2, -1.7, -2.0, -2.2], "HSE06-D3(BJ)": [-2.6, -2.9, -3.0, -3.1], "ωB97M-V": [-2.0, -2.3, -2.6, -2.7], "spread": [1.9, 1.6, 1.3, 1.2]}, "log10_rate_per_site_per_second": {"r²SCAN+rVV10": [3.8, 3.4, 3.0, 2.7], "rev-vdW-DF2": [2.8, 2.4, 2.1, 2.0], "optB88-vdW": [3.6, 3.0, 2.7, 2.4], "HSE06-D3(BJ)": [2.2, 1.9, 1.7, 1.6], "ωB97M-V": [2.7, 2.4, 2.1, 2.0], "spread": [1.6, 1.5, 1.3, 1.1]}}]}, "notes_on_the_results": {"doubts": ["The layer is crowded, in that its weakest molecule gains 0.5 eV less than a lone one in r²SCAN+rVV10. Any one molecule's loss can relieve that, so a fast loss may only thin the layer."]}, "run_times": ["r²SCAN+rVV10 relaxation, with the learned potential PET-MAD choosing the steps, 5 runs (149 to 163 atoms): 76 to 504 s each on 16 vCPUs (AMD EPYC, Intel Xeon).", "r²SCAN+rVV10 single point, with a search for lower electronic states, 8 runs (149 to 163 atoms): 291 to 1,446 s each on 16 vCPUs (AMD EPYC, Intel Xeon).", "r²SCAN+rVV10 relaxation of a molecule in the DFT code, with the learned potential PET-MAD choosing the steps, 2 runs (3 to 14 atoms): 14 to 35 s each on 8 vCPUs (AMD EPYC).", "r²SCAN+rVV10 single point of a molecule in the DFT code, with a search for lower electronic states, 2 runs (3 to 14 atoms): 15 to 49 s each on 8 vCPUs (AMD EPYC, Intel Xeon).", "search for the step's paths with the learned potential PET-MAD and D3(BJ) (163 atoms): 8,356 s on 32 vCPUs (Intel Xeon).", "r²SCAN+rVV10 search for saddles and their ends in the DFT code, with the learned potential PET-MAD choosing the steps (163 atoms): 1,978 s on 16 vCPUs (AMD EPYC).", "anneals by molecular dynamics, and relaxations with a learned potential, and not DFT (149 atoms): 89 s on one shared H100.", "rev-vdW-DF2 single point of a molecule in the DFT code, with a search for lower electronic states, 2 runs (3 to 14 atoms): 9 to 45 s each on 8 vCPUs (AMD EPYC, Intel Xeon).", "optB88-vdW single point of a molecule in the DFT code, with a search for lower electronic states, 2 runs (3 to 14 atoms): 16 to 47 s each on 8 vCPUs (AMD EPYC, Intel Xeon).", "HSE06-D3(BJ) single point of a molecule in the DFT code, with a search for lower electronic states, 2 runs (3 to 14 atoms): 10 to 62 s each on 8 vCPUs (AMD EPYC, Intel Xeon).", "ωB97M-V single point of a molecule in the DFT code, with a search for lower electronic states, 2 runs (3 to 14 atoms): 44 to 140 s each on 8 vCPUs (AMD EPYC, Intel Xeon).", "rev-vdW-DF2 single point, with a search for lower electronic states (160 atoms): 109 s on 16 vCPUs (Intel Xeon).", "optB88-vdW single point, with a search for lower electronic states (160 atoms): 81 s on 16 vCPUs (AMD EPYC).", "HSE06-D3(BJ) single point, with a search for lower electronic states (160 atoms): 23 s on one H100.", "ωB97M-V single point, with a search for lower electronic states (160 atoms): 41 s on one H200.", "rev-vdW-DF2 single points on 4 structures in the DFT code, with a search for lower electronic states (163 atoms): 1,061 s on 16 vCPUs (Intel Xeon).", "optB88-vdW single points on 4 structures in the DFT code, with a search for lower electronic states (163 atoms): 785 s on 16 vCPUs (Intel Xeon).", "HSE06-D3(BJ) single points on 4 structures in the DFT code, with a search for lower electronic states (163 atoms): 6,867 s on 16 vCPUs (Intel Xeon).", "ωB97M-V single points on 4 structures in the DFT code, with a search for lower electronic states (163 atoms): 19,984 s on 16 vCPUs (Intel Xeon).", "r²SCAN+rVV10 force constants by finite differences in the DFT code, 7 runs (149 to 163 atoms): 178 to 2,571 s each on 16 vCPUs (AMD EPYC, Intel Xeon).", "r²SCAN+rVV10 force constants by finite differences in the DFT code, 2 runs (3 to 14 atoms): 57 to 604 s each on 8 vCPUs (AMD EPYC, Intel Xeon)."]}